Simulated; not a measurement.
{"formula": "Sc5SbS4", "space_group": "Immm", "property": "electric field gradients and quadrupole couplings", "method": {"name": "r²SCAN", "program": "dft", "known_error": "In our tests on 74 crystals, 83 quadrupole couplings of various elements lay typically 10% from the measured ones, and within 25% four times in five, though small ones can be far off."}, "notes": ["The gradients are for atoms at rest. Vzz is the tensor's principal value of largest size. A coupling is the size of eQVzz/h, for the isotope's tabulated quadrupole moment Q (Stone, IAEA, INDC(NDS)-0833, 2021). A site's number counts its element's sites in the structure's order.", "Spin–orbit coupling is left out, which can move the gradients at and beside Sb. In our tests it moved some heavy elements' by next to nothing, and Bi's in Bi₂Se₃ by over half."], "values": {"sites": {"Sc1": {"Vzz_1e21_V_per_m2": -4.22, "asymmetry": 0.01, "isotope": "45Sc", "quadrupole_coupling_size_MHz": 22.4, "highest_NQR_line_MHz": 4.81}, "Sc2": {"Vzz_1e21_V_per_m2": 1.67, "asymmetry": 0.21, "isotope": "45Sc", "quadrupole_coupling_size_MHz": 8.86, "highest_NQR_line_MHz": 1.89}, "Sc3": {"Vzz_1e21_V_per_m2": 2.14, "asymmetry": 0.08, "isotope": "45Sc", "quadrupole_coupling_size_MHz": 11.4, "highest_NQR_line_MHz": 2.44}, "Sb": {"Vzz_1e21_V_per_m2": -7.19, "asymmetry": 0.45, "Vzz_axis": "along b (towards a neighbouring Sc)", "isotope": "121Sb", "quadrupole_coupling_size_MHz": 94.4, "highest_NQR_line_MHz": 27.3}, "S1": {"Vzz_1e21_V_per_m2": 0.45, "asymmetry": 0.01, "isotope": "33S", "quadrupole_coupling_size_MHz": 0.752, "highest_NQR_line_MHz": 0.376}, "S2": {"Vzz_1e21_V_per_m2": 1.31, "asymmetry": 0.71, "isotope": "33S", "quadrupole_coupling_size_MHz": 2.21, "highest_NQR_line_MHz": 1.19}}}, "structure": {"cell": {"a": 3.765, "b": 5.403, "c": 18.924}, "sites": [["Sc", "2a", 0, 0, 0], ["Sc", "4i", 0, 0, 0.1996], ["Sc", "4i", 0, 0, 0.3869], ["Sb", "2d", 0.5, 0, 0.5], ["S", "4j", 0.5, 0, 0.1017], ["S", "4j", 0.5, 0, 0.2947]], "relaxed_in": "r²SCAN", "starting_structure": "a calculated one from the Alexandria database"}, "ground_state": {"method": "r²SCAN", "program": "dft", "energy_above_hull_meV_per_atom": 77, "magnetic_order": "none"}, "notes_on_the_results": {"notes": ["By Löwdin's projections, Sb's p orbital along the axis of Vzz holds 1.38 electrons, and the two across it 1.36 each on average. These counts move charge from anions to cations, so they compare only between sites with like neighbours, and to about 0.03 electron. In our tests an imbalance of under 0.2 electron followed the gradient poorly.", "At Sc1, Sc2, Sc3, S1 and S2, a coarser mesh of k-points may change the gradient by up to a quarter, or by 0.04 × 10²¹ V/m² where it is small."]}, "run_times": {"this_property": ["r²SCAN single point with electric field gradients, 2 runs (10 atoms): 13 s (960 k-points) and 24 s (2,160 k-points) on 16 vCPUs (AMD EPYC).", "r²SCAN single point (10 atoms, 480 k-points): 29 s on 4 vCPUs (AMD EPYC).", "Together these used 12 vCPU-minutes."]}}